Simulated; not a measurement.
{"formula": "LaMgIn5", "space_group": "P4/mmm", "property": "optical response and colour of a metal", "method": {"name": "r²SCAN", "program": "dft", "known_error": "In our tests on 21 metals, its reflectance near 633 nm missed the measured one by 4 percentage points in the median, but by 19 to 28 in copper, TiN and AuAl₂, and in an earlier test by 38 in VN."}, "notes": ["The spectrum is that of independent particles, without local fields or spin–orbit coupling. The free electrons' damping isn't calculated, but taken as 0.1 eV. The transitions between bands are smeared by 0.1 eV, and their lifetimes, which would smooth peaks and dips, are left out.", "A reflectance is a flat surface's at normal incidence, and the colour is that of its mirror reflection in daylight. They and ε are means over polarisations. The film is free-standing and has that mean ε, and the sunlight is AM1.5G. The sphere is far smaller than the wavelength, and a value for a range is a mean over photon energy.", "r²SCAN misplaces the f levels of La, so the transitions from or to them are unreliable.", "The lowest plasmon is taken as the first energy at which ε₁ rises through zero with an ε₂ under 2, or under 5 if that zero is sharp. The strongest peak of energy loss can lie far higher. Over 8 eV ε₁ often grazes zero, so the plasmon can be many eV wide, and another zero could have counted. Its energy hasn't been tested against measurement."], "structure": {"cell": {"a": 4.969, "c": 7.638}, "sites": [["La", "1a", 0, 0, 0], ["Mg", "1b", 0, 0, 0.5], ["In", "1c", 0.5, 0.5, 0], ["In", "4i", 0, 0.5, 0.2938]], "relaxed_in": "r²SCAN", "starting_structure": "a calculated one from the Alexandria database"}, "values": {"unscreened_plasma_energy_of_free_electrons_eV": 5.44, "polarisation_of_plasmon_and_onset": "none, as they are those of the mean ε", "lowest_plasmon_eV": 11.51, "interband_onset_eV": null, "reflectance_percent": {"450 nm": 64, "550 nm": 71, "633 nm": 74, "650 nm": 75}, "permittivity_at_633_nm": {"ε1": -17, "ε2": 17}, "interband_ε2": {"0.5 eV": 110, "0.75 eV": 78, "1 eV": 54, "1.25 eV": 37, "1.5 eV": 26, "2 eV": 16, "3 eV": 9.5, "5 eV": 4.7}, "plasmonic_quality_−ε1/ε2_at_633_nm": 1.0, "colour_CIELAB": {"L*": 88, "a*": 0, "b*": 6, "C*": 6}, "sunlight_absorbed_by_an_opaque_piece_percent": 25, "daylight_through_a_10_nm_film_percent": 25, "width_of_hyperbolic_range_eV": 0.0, "absorption_of_a_small_sphere_in_water_um2_per_um3": {"400 to 700 nm": 17, "700 to 1350 nm": 2.8}, "mean_interband_ε2_from_800_to_2500_nm": 58}, "ground_state": {"method": "r²SCAN", "program": "dft", "energy_above_hull_meV_per_atom": 33, "magnetic_order": "none"}, "notes_on_the_results": {"notes": ["The free electrons' plasma energy is 5.44 eV (5.4 across c and 5.5 along c). With the transitions between bands, the lowest plasmon lies at 11.51 eV, where the mean ε₁ rises through zero and ε₂, with the free electrons' part, is 0.20.", "The mean ε₂ of the transitions between bands is already over 1 at 0.3 eV, the lowest energy that is looked at, so no onset is given. A clear window, in which it stays under 1 just above the plasmon, is looked for only where the plasmon lies under 5 eV.", "The absorption of a small sphere of it in water has no strong, clear peak between 0.5 and 5 eV, but rises to 91 μm² per μm³ by 5 eV. The sphere's plasmon needs ε₁ near −3.5 and a small ε₂."]}, "run_times": {"this_property": ["r²SCAN single point with independent-particle optics (7 atoms, 288 k-points, 144-point k-mesh for the optics, 108 bands, k·p interpolation between the k-points): 69 s on 4 vCPUs (AMD EPYC)."]}}